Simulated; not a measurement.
{"material": "amorphous SiO₂/largely crystalline HfO₂ with an oxide layer of 75% W and 25% Mo", "family": "dipole layers between amorphous silica and largely crystalline hafnia", "design": {"dopant": "W", "codopant": "Mo", "share": 25}, "added_cations_1e14_per_cm2": {"Mo": 1.81, "W": 5.44}, "method": "Learned potentials made this structure. NEP89 quenched the two films, and PET-MAD relaxed them, and then, with every mass set to 25 u, melted the middle of the stack at 5000 K, held it at 3200 K for 4.5 ps, cooled it to 1400 K in 9 ps and then to 100 K, and relaxed it. r²SCAN at 500 eV (PAW, Γ point, dipole correction) then relaxed it for up to 12 steps, towards 0.12 eV/Å. Atoms tagged 0 stayed where the potentials put them, and those tagged 2 moved as one body. The undoped stacks' and crystalline oxides' values were calculated beforehand in the DFT code, with the same PAW files. A threshold shift is the vacuum step of a blank, which is the same stack with a layer of HfO₂, less this stack's.", "check_against_measurements": "This method missed its check: for six elements, differences between mean shifts were 0.32 V off, where 0.25 was allowed and predicting no change gives 0.44. That supports a large change's direction, and not its size. The other quantities are unchecked. No measured shift was compared for Mo. No measured shift was compared for W.", "limits": "There is no silicon channel, gate metal or fixed charge, and the layer was put at the interface by hand. The potentials have no explicit long-range electrostatics. PET-MAD's energies favour large dipoles more than r²SCAN's do, so it probably exaggerates differences between layers. The slab's free faces can set its gap. The melt's height is fixed by an assumed volume for each oxide, which the added thickness mostly repeats.", "note": "This is one small glass. Its step scatters from glass to glass by 0.6 to 1.2 V, depending on the layer, so only the mean of many is a prediction. A state's shares are as the DFT code divides it among the atoms, and another division would give other shares.", "zero_of_the_shifts": "The blank only adds HfO₂ to HfO₂, which should shift nothing, yet its vacuum step lies 0.26 ± 0.05 V from that of the stack with no layer, for an unknown cause. So the zero of these shifts is unsure by about that much, and those from the blank were mostly more negative than the measured ones. This layer's mean shift is negative from the blank and positive from the stack with no layer, so the calculation doesn't show which way it moves a threshold.", "threshold_shift_of_all_cells_V": {"mean": -0.197, "standard_error": 0.074, "cells": 125, "mean_from_the_stack_with_no_layer": 0.069}, "r2SCAN": {"vacuum_step_hafnia_less_silica_eV": -2.501, "slab_gap_eV": 2.127, "highest_filled_state_shares": {"O": 0.95, "Si": 0.01, "Hf": 0.0, "Mo": 0.0, "W": 0.03}, "lowest_empty_state_shares": {"O": 0.35, "Si": 0.0, "Hf": 0.05, "Mo": 0.6, "W": 0.0}, "threshold_shift_V": 0.573, "largest_force_left_eV_per_angstrom": 0.089, "dopants": {"Mo": {"effective_coordination_number": 4.22, "oxygen_bond_angstrom": 1.818, "share_of_its_oxygens_on_Si": 0.0, "share_of_its_oxygens_on_Hf": 0.5}, "W": {"effective_coordination_number": 4.29, "oxygen_bond_angstrom": 1.81, "share_of_its_oxygens_on_Si": 0.19, "share_of_its_oxygens_on_Hf": 0.46}}, "Si_O_Si_bridges": 45, "oxygens_on_one_Si": 6, "O_O_bonds": 0}, "structure_from_the_learned_potentials": {"cell_angstrom": [10.5, 10.5, 31.0], "elements": "O O O O Si O O Si Si Si O O Si O O O O Si Si O O O O O Si Si O Si O O O O O Si Si Si O Si Si Si Si O O O O O O Si O O O O O O O O O O Si Si Si O O Si O O Si O O O Si O O O O O Hf O O Hf O O O O Hf O O O O O O O Hf O Hf O Hf O O Hf O O Hf Hf Hf Hf O Hf Hf O O Hf O O Hf O O O O O O Hf Hf O Hf O O O O O Hf Hf Hf O O Hf O Hf O O Hf O O O Mo O W O O O O O W W O O O O O O W O O O O O O W O W O O Mo O O O", "tags": "10110100000110001001000101100101011111111000110110010101111011101001000121111222212212211111221112221112111221121212212121112112121222221221122211111111111111111111111111111111", "positions_angstrom": [[2.782, 8.217, 11.913], [8.428, 9.501, 7.503], [1.105, 2.516, 9.79], [6.658, 5.875, 17.278], [6.46, 1.243, 6.027], [7.646, 4.78, 10.578], [7.334, 5.438, 5.744], [0.918, 10.482, 6.541], [5.293, 10.36, 8.272], [8.407, 6.592, 6.202], [3.147, 2.494, 6.11], [8.857, 8.351, 11.833], [7.328, 8.23, 11.373], [2.041, 4.934, 6.08], [6.105, 4.55, 7.994], [6.341, 0.931, 7.619], [5.118, 10.454, 9.874], [0.314, 2.493, 8.354], [7.405, 8.448, 8.199], [1.831, 10.211, 10.39], [0.814, 1.424, 7.264], [8.409, 8.034, 5.372], [5.873, 8.886, 7.81], [5.08, 5.428, 10.042], [0.693, 5.272, 6.948], [6.229, 0.304, 11.014], [5.938, 1.531, 12.0], [3.574, 0.929, 6.155], [9.287, 2.164, 8.747], [4.925, 2.898, 10.084], [3.861, 0.274, 7.631], [2.913, 0.219, 12.79], [2.281, 0.068, 5.643], [0.76, 9.526, 9.361], [10.107, 8.242, 12.84], [2.134, 6.738, 12.085], [5.788, 4.266, 12.246], [0.79, 6.481, 9.698], [9.016, 1.033, 9.903], [9.109, 5.092, 11.185], [2.051, 9.673, 11.945], [7.872, 6.982, 7.694], [10.147, 10.115, 5.593], [5.003, 0.852, 5.357], [6.498, 9.501, 11.923], [0.674, 8.05, 9.926], [0.218, 3.897, 7.613], [5.104, 2.886, 11.74], [9.64, 1.512, 11.31], [9.927, 5.966, 6.177], [1.153, 6.205, 8.176], [6.519, 6.881, 11.765], [7.592, 0.254, 5.367], [0.57, 9.528, 12.675], [3.555, 4.084, 8.121], [7.484, 0.715, 10.086], [1.279, 2.281, 12.562], [8.815, 5.666, 12.677], [0.374, 2.55, 11.278], [6.264, 4.364, 6.362], [6.249, 5.399, 11.175], [9.836, 10.218, 9.534], [9.803, 5.974, 10.037], [4.898, 4.13, 9.034], [10.194, 3.97, 11.482], [6.743, 2.852, 5.912], [3.355, 4.049, 6.495], [1.986, 5.954, 10.655], [0.94, 9.397, 7.745], [4.732, 4.597, 5.807], [8.635, 9.6, 5.894], [7.434, 8.362, 9.778], [4.501, 9.566, 23.828], [9.479, 1.117, 16.002], [4.261, 5.761, 15.723], [8.247, 2.792, 19.906], [4.342, 4.324, 20.288], [7.27, 0.82, 25.587], [1.972, 9.564, 23.621], [0.73, 2.566, 25.21], [7.27, 7.822, 25.599], [0.171, 0.882, 18.399], [7.27, 4.315, 25.594], [4.826, 4.32, 25.636], [9.591, 7.638, 20.02], [4.826, 7.814, 25.638], [4.505, 2.568, 23.822], [8.407, 7.666, 21.917], [0.687, 8.037, 21.324], [5.713, 4.336, 21.893], [2.784, 4.302, 21.892], [1.417, 0.953, 14.94], [5.975, 2.567, 25.216], [9.748, 9.566, 23.83], [9.501, 1.05, 20.014], [0.14, 5.619, 20.609], [6.949, 2.633, 21.547], [4.828, 0.819, 25.638], [7.221, 6.075, 23.638], [5.973, 9.566, 25.219], [5.619, 5.988, 20.011], [3.169, 7.827, 21.992], [1.987, 9.574, 21.512], [0.725, 6.067, 25.212], [1.8, 2.399, 21.504], [4.462, 0.958, 20.099], [3.391, 9.586, 20.052], [3.387, 7.816, 24.107], [5.969, 6.067, 25.219], [3.111, 6.14, 20.089], [0.712, 0.594, 21.162], [8.634, 7.818, 24.121], [8.294, 4.324, 21.969], [7.22, 9.568, 23.634], [6.962, 6.022, 21.548], [4.504, 6.068, 23.819], [10.082, 4.32, 25.641], [6.475, 9.524, 16.597], [2.023, 7.82, 25.585], [8.917, 9.57, 20.355], [9.75, 6.07, 23.826], [1.806, 6.243, 21.527], [7.198, 9.524, 21.536], [5.889, 7.889, 21.696], [3.39, 4.318, 24.104], [8.38, 0.971, 21.93], [3.787, 2.721, 12.616], [1.976, 2.569, 23.621], [3.08, 2.501, 20.008], [2.023, 4.314, 25.578], [4.484, 7.75, 20.18], [3.392, 0.817, 24.105], [8.638, 4.319, 24.119], [10.083, 0.818, 25.639], [9.752, 2.57, 23.827], [0.728, 9.564, 25.211], [9.38, 7.813, 14.241], [8.64, 0.818, 24.116], [2.023, 0.814, 25.575], [3.159, 0.837, 21.99], [2.383, 5.411, 15.015], [1.974, 6.073, 23.626], [10.081, 7.815, 25.643], [7.225, 2.572, 23.632], [0.436, 0.542, 16.59], [6.122, 9.243, 19.614], [7.242, 9.528, 18.132], [7.964, 5.09, 15.127], [4.475, 7.494, 18.137], [2.87, 5.825, 13.155], [2.512, 3.376, 14.827], [5.906, 0.654, 21.497], [9.297, 5.894, 14.471], [0.785, 7.225, 16.88], [2.348, 1.273, 17.22], [4.374, 4.424, 18.241], [1.73, 5.718, 17.115], [8.408, 8.182, 18.266], [1.669, 7.405, 15.286], [8.298, 5.923, 19.892], [3.841, 0.495, 16.664], [8.017, 0.6, 18.462], [4.936, 0.737, 18.128], [4.129, 1.239, 15.013], [9.72, 6.584, 16.43], [3.405, 9.36, 16.481], [0.574, 6.964, 12.536], [2.606, 1.858, 13.82], [0.301, 4.942, 14.643], [4.964, 5.905, 17.38], [0.616, 7.763, 18.667], [0.379, 9.282, 16.539], [9.379, 4.34, 19.867], [5.581, 2.679, 20.045], [9.809, 4.29, 18.26], [0.1, 2.991, 20.612]]}, "structure_after_r2SCAN": {"cell_angstrom": [10.5, 10.5, 31.0], "elements": "O O O O Si O O Si Si Si O O Si O O O O Si Si O O O O O Si Si O Si O O O O O Si Si Si O Si Si Si Si O O O O O O Si O O O O O O O O O O Si Si Si O O Si O O Si O O O Si O O O O O Hf O O Hf O O O O Hf O O O O O O O Hf O Hf O Hf O O Hf O O Hf Hf Hf Hf O Hf Hf O O Hf O O Hf O O O O O O Hf Hf O Hf O O O O O Hf Hf Hf O O Hf O Hf O O Hf O O O Mo O W O O O O O W W O O O O O O W O O O O O O W O W O O Mo O O O", "tags": "10110100000110001001000101100101011111111000110110010101111011101001000121111222212212211111221112221112111221121212212121112112121222221221122211111111111111111111111111111111", "positions_angstrom": [[2.787, 8.206, 11.936], [8.428, 9.501, 7.503], [1.104, 2.516, 9.8], [6.694, 5.908, 17.314], [6.46, 1.243, 6.027], [7.676, 4.75, 10.61], [7.334, 5.438, 5.744], [0.918, 10.482, 6.541], [5.293, 10.36, 8.272], [8.407, 6.592, 6.202], [3.147, 2.494, 6.11], [8.868, 8.334, 11.858], [7.346, 8.22, 11.371], [2.041, 4.934, 6.08], [6.105, 4.55, 7.994], [6.341, 0.931, 7.619], [5.123, 10.45, 9.878], [0.314, 2.493, 8.354], [7.405, 8.448, 8.199], [1.842, 10.202, 10.408], [0.814, 1.424, 7.264], [8.409, 8.034, 5.372], [5.873, 8.886, 7.81], [5.099, 5.424, 10.046], [0.693, 5.272, 6.948], [6.243, 0.29, 11.008], [5.953, 1.516, 11.999], [3.574, 0.929, 6.155], [9.287, 2.164, 8.747], [4.92, 2.898, 10.091], [3.861, 0.274, 7.631], [2.93, 0.19, 12.823], [2.281, 0.068, 5.643], [0.771, 9.522, 9.363], [10.114, 8.234, 12.864], [2.139, 6.727, 12.103], [5.794, 4.254, 12.246], [0.797, 6.479, 9.7], [9.024, 1.034, 9.902], [9.135, 5.078, 11.22], [2.055, 9.657, 11.955], [7.872, 6.982, 7.694], [10.147, 10.115, 5.593], [5.003, 0.852, 5.357], [6.516, 9.491, 11.921], [0.676, 8.047, 9.933], [0.218, 3.897, 7.613], [5.126, 2.87, 11.735], [9.636, 1.528, 11.313], [9.927, 5.966, 6.177], [1.153, 6.205, 8.176], [6.549, 6.862, 11.758], [7.592, 0.254, 5.367], [0.58, 9.518, 12.691], [3.555, 4.084, 8.121], [7.495, 0.705, 10.087], [1.286, 2.239, 12.586], [8.837, 5.65, 12.717], [0.383, 2.545, 11.289], [6.264, 4.364, 6.362], [6.271, 5.381, 11.173], [9.854, 10.223, 9.548], [9.82, 5.961, 10.069], [4.898, 4.13, 9.034], [10.237, 3.974, 11.536], [6.743, 2.852, 5.912], [3.355, 4.049, 6.495], [1.986, 5.955, 10.672], [0.94, 9.397, 7.745], [4.732, 4.597, 5.807], [8.635, 9.6, 5.894], [7.459, 8.362, 9.78], [4.581, 9.559, 23.94], [9.586, 1.071, 16.094], [4.292, 5.737, 15.772], [8.352, 2.785, 20.011], [4.45, 4.315, 20.39], [7.35, 0.813, 25.7], [2.052, 9.557, 23.734], [0.81, 2.559, 25.322], [7.349, 7.815, 25.712], [0.267, 0.865, 18.491], [7.349, 4.308, 25.706], [4.906, 4.313, 25.748], [9.707, 7.628, 20.107], [4.906, 7.807, 25.751], [4.585, 2.561, 23.935], [8.506, 7.657, 22.04], [0.814, 8.04, 21.39], [5.818, 4.32, 21.997], [2.894, 4.292, 22.006], [1.497, 0.898, 15.003], [6.055, 2.56, 25.329], [9.828, 9.559, 23.943], [9.631, 1.032, 20.084], [0.229, 5.606, 20.78], [7.048, 2.604, 21.645], [4.908, 0.812, 25.751], [7.301, 6.068, 23.751], [6.053, 9.559, 25.332], [5.719, 5.992, 20.14], [3.278, 7.823, 22.106], [2.104, 9.575, 21.617], [0.804, 6.06, 25.325], [1.914, 2.391, 21.606], [4.569, 0.949, 20.148], [3.494, 9.581, 20.155], [3.466, 7.81, 24.22], [6.049, 6.06, 25.332], [3.206, 6.13, 20.201], [0.833, 0.584, 21.249], [8.714, 7.811, 24.233], [8.401, 4.313, 22.08], [7.299, 9.561, 23.747], [7.06, 6.023, 21.659], [4.584, 6.062, 23.932], [10.162, 4.313, 25.753], [6.606, 9.491, 16.688], [2.103, 7.813, 25.698], [9.032, 9.558, 20.476], [9.83, 6.063, 23.939], [1.911, 6.239, 21.636], [7.306, 9.516, 21.634], [5.991, 7.891, 21.808], [3.47, 4.311, 24.217], [8.471, 0.961, 22.05], [3.806, 2.696, 12.626], [2.056, 2.562, 23.734], [3.185, 2.486, 20.108], [2.103, 4.307, 25.691], [4.584, 7.742, 20.275], [3.471, 0.81, 24.217], [8.717, 4.312, 24.232], [10.163, 0.811, 25.751], [9.832, 2.563, 23.939], [0.808, 9.557, 25.324], [9.404, 7.818, 14.28], [8.72, 0.811, 24.229], [2.103, 0.808, 25.688], [3.269, 0.833, 22.104], [2.421, 5.372, 15.025], [2.053, 6.066, 23.738], [10.16, 7.808, 25.756], [7.305, 2.566, 23.745], [0.558, 0.51, 16.657], [6.211, 9.224, 19.71], [7.344, 9.511, 18.231], [8.022, 5.098, 15.185], [4.519, 7.468, 18.232], [2.886, 5.816, 13.174], [2.515, 3.347, 14.829], [6.01, 0.637, 21.563], [9.345, 5.895, 14.5], [0.867, 7.188, 16.924], [2.434, 1.264, 17.292], [4.466, 4.435, 18.346], [1.795, 5.661, 17.132], [8.514, 8.168, 18.377], [1.712, 7.39, 15.321], [8.395, 5.909, 20.003], [3.934, 0.523, 16.687], [8.105, 0.59, 18.58], [5.019, 0.739, 18.179], [4.193, 1.275, 15.044], [9.795, 6.574, 16.463], [3.536, 9.384, 16.474], [0.588, 6.955, 12.586], [2.636, 1.834, 13.808], [0.341, 4.927, 14.67], [5.0, 5.903, 17.427], [0.675, 7.671, 18.743], [0.493, 9.249, 16.665], [9.475, 4.329, 20.028], [5.689, 2.672, 20.141], [9.948, 4.302, 18.431], [0.203, 2.98, 20.752]]}, "run_times": ["melt and quench of 2 cells with the learned potential PET-MAD, 64 runs (176 atoms): 2,081 to 5,469 s each on 4 vCPUs (AMD EPYC, Intel Xeon).", "r²SCAN relaxation, 127 runs (176 atoms): 154 to 815 s each on 16 vCPUs (AMD EPYC, Intel Xeon).", "HSE06 single point, 4 runs (176 atoms): 682 to 804 s each on 16 vCPUs (AMD EPYC, Intel Xeon)."]}